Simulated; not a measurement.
{"formula": "HfTeSe", "space_group": "C2/m", "property": "effective masses", "method": {"name": "r²SCAN+rVV10 without spin–orbit coupling or phonons, as the bare bands' conductivity masses, averaged over each edge's carriers at 300 K", "program": "The DFT code and BoltzTraP2 26.3.1", "known_error": "Our tests don't cover masses that fail their checks, or that are from a gap under 0.1 eV."}, "caution": "Some of these results are doubtful; see the notes after them.", "values": {"electron_mass_mₑ": null, "hole_mass_mₑ": null}, "structure": {"cell": {"a": 14.508, "b": 3.871, "c": 6.683, "beta": 115.22}, "sites": [["Hf", "4i", 0.2502, 0, 0.2592], ["Te", "4i", 0.1137, 0, 0.7936], ["Se", "4i", 0.3649, 0, 0.6938]], "relaxed_in": "r²SCAN+rVV10", "starting_structure": "a calculated one from the Alexandria database"}, "ground_state": {"method": "r²SCAN+rVV10", "program": "dft", "energy_above_hull_meV_per_atom": 4, "magnetic_order": "none"}, "notes_on_the_results": {"notes": ["Carrier masses, by BoltzTraP2 on the DFT code's bands in r²SCAN+rVV10 without spin–orbit coupling, whose gap is 0.07 eV. They are averaged over the carriers in all of a band edge's valleys at 300 K, with one relaxation time. Below, k is in the reciprocal axes of the conventional cell. The figures in these notes are only a guide, and aren't given as values.", "Electrons, whose edge lies at the zone-boundary point k = (0.5, 0.5, −0.5): 0.26 mₑ at 2° from c, 0.60 along b and 1.42 at 2° from the normal to the bc plane, with a harmonic mean of 0.49. Within the layers the mass runs from 0.26 mₑ along c to 0.60 along b, with a harmonic mean of 0.37. Their density-of-states mass, with all bands and valleys, is 1.50 mₑ. At the edge's own wavevector, the next band lies 0.19 eV higher. Among the states within 0.1 eV of the edge, that vertical distance falls to about 0.06 eV.", "Holes, whose edge lies at Γ: 0.10 mₑ along b, 0.25 at 6° from c and 3.02 at 6° from the normal to the bc plane, with a harmonic mean of 0.21. Within the layers the mass runs from 0.10 mₑ along b to 0.25 along c, with a harmonic mean of 0.15. Their density-of-states mass, with all bands and valleys, is 0.40 mₑ. At the edge's own wavevector, the next band lies 0.28 eV lower. Among the states within 0.1 eV of the edge, that vertical distance falls to about 0.21 eV.", "With a gap under 0.1 eV the masses are unsure, since a slight error in the levels could close it, or change a light mass greatly.", "The remaining notes are on the crystal's structure and ground state.", "In r²SCAN+rVV10, a gap as narrow as this crystal's is often half the real one, or less."]}, "run_times": {"this_property": ["r²SCAN+rVV10 single point with band energies, 5 runs (6 atoms, 288 k-points): from 11 s (bands at 288 k-points) to 16 s (bands at 320 k-points) on 16 vCPUs (AMD EPYC), summing to 67 s.", "r²SCAN+rVV10 single point with band energies (6 atoms, 288 k-points, bands at 1 k-point): 17 s on 4 vCPUs (AMD EPYC).", "BoltzTraP2, band interpolation and Boltzmann transport (6 atoms, 4 bands, 600 irreducible k-points): 8 s on 4 vCPUs (Intel Xeon).", "Together these used 20 vCPU-minutes."]}}